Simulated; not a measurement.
{"formula": "AgMoO2(PO4)", "space_group": "P2_1/c", "property": "relaxed structure and formation energy", "method": {"name": "r²SCAN", "program": "dft", "known_error": "On oxides and halides in our tests, it missed measured formation enthalpies by 0.07 eV per atom and volumes by 1% on average. Its competing phases and elements may have used any of our builds. Put on one zero, their energies agreed within 0.13 meV per atom in nine of ten, but about one magnetic run in fifty ended in another state."}, "notes": ["In our tests the cohesive energies of 22 transition metals missed by 0.4 eV per atom on average, and a compound carries its elements' errors in proportion.", "A label such as Ag1 counts that element's sites, in the structure's order.", "The formation energy is relative to fcc Ag, bcc Mo, black P (measured enthalpies usually start from red P or else from white P, which lies higher) and O₂ molecules.", "Our list of phases has no other structure of this formula, so none was compared.", "r²SCAN puts Cu's and Ag's filled d levels too high, so such a compound's gap is typically 0.8 to 1.5 eV too narrow, and can close."], "values": {"formation_energy_eV_per_atom": -1.913, "energy_above_hull_meV_per_atom": 0, "cohesive_energy_eV_per_atom": 5.13, "band_gap_eV": 2.18, "gap_is_direct": true, "least_direct_gap_eV": 2.18, "density_g_per_cm3": 4.81, "volume_Å3_per_atom": 12.7, "magnetic_order": "none", "dimensions_of_bonding": 3, "is_polar": false, "nearest_neighbours_Å": {"P–O": 1.52, "Mo–O": 1.7, "Ag–O": 2.25}, "neighbours": {"Ag1": "8 O at 2.39 to 3.08 Å and 1 Ag at 3.15 Å [2 more O at 3.64 to 3.72 Å]", "Ag2": "6 O at 2.25 to 2.88 Å and 1 Ag at 3.15 Å [2 more O at 3.33 to 3.34 Å]", "Mo1 and Mo2": "6 O (2 at 1.70 to 1.74 and 4 at 1.96 to 2.18 Å, the nearest two 105° apart) [MoO₆ octahedron, uneven bonds, angles 73 to 105°]", "P1 and P2": "4 O at 1.52 to 1.55 Å", "O1 and O6": "1 Mo at 1.73 to 1.74 Å and 2 Ag at 2.36 to 2.57 Å", "O2, O8 and O11": "1 P at 1.54 to 1.55 Å and 1 Mo at 1.96 to 2.00 Å (P–O–Mo 132 to 140°)", "O3": "1 Mo at 1.70 Å and 1 Ag at 2.46 Å (Mo–O–Ag 147°)", "O4 and O12": "1 P at 1.52 to 1.55 Å, 1 Mo at 1.99 to 2.11 Å (P–O–Mo 135 to 142°) and 1 Ag at 2.88 to 2.92 Å", "O5": "1 P at 1.53 Å, 1 Mo at 2.16 Å (P–O–Mo 139°) and 2 Ag at 2.61 and 2.77 Å", "O7 and O9": "1 P at 1.52 to 1.53 Å, 1 Mo at 2.13 to 2.18 Å (P–O–Mo 128 to 145°) and 1 Ag at 2.51 to 2.52 Å", "O10": "1 Mo at 1.72 Å and 2 Ag at 2.25 and 2.78 Å"}, "shortest_distances_of_other_pairs_Å": {"Ag–P": 3.13, "Ag–Mo": 3.66}, "lowest_mixture_of_other_formulas": [{"formula": "Mo2O3(PO4)2", "space_group": "Pnma", "share_of_atoms": 0.556, "formation_energy_eV_per_atom": -2.188, "structure_is_by_analogy": true}, {"formula": "Ag3PO4", "space_group": "C2/c", "share_of_atoms": 0.296, "formation_energy_eV_per_atom": -1.234, "structure_is_by_analogy": true}, {"formula": "MoO3", "space_group": "P2_1/c", "share_of_atoms": 0.148, "formation_energy_eV_per_atom": -2.069, "structure_is_from": "the Materials Project"}], "energy_above_that_mixture_meV_per_atom": -26}, "measured": ["Measured: volume 12.73 Å³/atom (diffraction)."], "structure": {"cell": {"a": 6.346, "b": 11.924, "c": 13.408, "beta": 115.66}, "sites": [["Ag", "4e", 0.0829, 0.213, 0.1255], ["Ag", "4e", 0.3725, 0.7019, 0.8587], ["Mo", "4e", 0.1438, 0.1014, 0.8851], ["Mo", "4e", 0.3759, 0.6019, 0.1311], ["P", "4e", 0.1897, 0.1129, 0.4356], ["P", "4e", 0.3663, 0.5414, 0.6233], ["O", "4e", 0.0373, 0.1644, 0.7556], ["O", "4e", 0.0626, 0.5683, 0.1208], ["O", "4e", 0.1072, 0.9613, 0.8581], ["O", "4e", 0.1492, 0.6164, 0.5959], ["O", "4e", 0.1957, 0.2374, 0.4656], ["O", "4e", 0.2741, 0.6752, 0.0078], ["O", "4e", 0.2918, 0.0704, 0.0624], ["O", "4e", 0.2955, 0.096, 0.3526], ["O", "4e", 0.3342, 0.0509, 0.5429], ["O", "4e", 0.444, 0.7037, 0.2316], ["O", "4e", 0.4765, 0.1083, 0.9174], ["O", "4e", 0.4961, 0.5248, 0.7476]], "relaxed_in": "r²SCAN", "before_relaxation": {"source": "a calculated one from the Materials Project", "space_group": "P2_1/c", "cell": {"a": 6.436, "b": 12.201, "c": 13.599, "beta": 115.16}, "sites": [["Ag", "4e", 0.0614, 0.2102, 0.1226], ["Ag", "4e", 0.3735, 0.6983, 0.8547], ["Mo", "4e", 0.1449, 0.1019, 0.8867], ["Mo", "4e", 0.3749, 0.6002, 0.1293], ["P", "4e", 0.1898, 0.1148, 0.4381], ["P", "4e", 0.3654, 0.5393, 0.6235], ["O", "4e", 0.039, 0.1654, 0.7574], ["O", "4e", 0.0589, 0.57, 0.1183], ["O", "4e", 0.1047, 0.9628, 0.8574], ["O", "4e", 0.1519, 0.6146, 0.5959], ["O", "4e", 0.194, 0.2379, 0.4665], ["O", "4e", 0.2754, 0.6724, 0.0053], ["O", "4e", 0.2907, 0.0705, 0.0622], ["O", "4e", 0.2983, 0.0963, 0.3567], ["O", "4e", 0.3302, 0.0542, 0.5453], ["O", "4e", 0.4355, 0.7027, 0.2281], ["O", "4e", 0.4756, 0.1054, 0.9154], ["O", "4e", 0.4902, 0.5218, 0.7466]]}}, "notes_on_the_results": {"notes": ["DFT reaches this structure both by itself and after a learned potential has taken the relaxation's first steps. No distortion of lower symmetry was looked for, except any that an order of spins or orbitals brings, so the crystal may be unstable against one.", "The hull is built from a list of measured and predicted phases of these elements, in the same method. Most of those were relaxed by a learned potential and then loosely by DFT, which in a few left the potential's cell as it was. Where a further search of such a phase's structure and magnetic order ended lower and lowers the hull, that result counts.", "Through its 8 O, Ag1 shares a face with 1 Mo, edges with 2 Ag and 1 Mo, and corners with 3 Mo and 4 P. Through its 6 O, Ag2 shares edges with 2 Ag, 1 Mo and 1 P, and corners with 4 Mo and 1 P. Through its 6 O, Mo1 shares a face with 1 Ag, and corners with 4 Ag and 4 P. Through its 6 O, Mo2 shares edges with 2 Ag, and corners with 3 Ag and 4 P. Through its 4 O, P1 shares an edge with 1 Ag, and corners with 2 Ag and 4 Mo. Through its 4 O, P2 shares corners with 3 Ag and 4 Mo.", "The Ag₃PO₄ in the mixture lies 12 meV per atom below a measured form, which is in space group P-43n (COD 1007043).", "The MoO₃ in the mixture lies 28 meV per atom below a measured form, which is in space group Pnma (COD 9014987).", "The relaxed crystal is itself among the listed phases, one from the Materials Project, and the Materials Project or the COD lists a sample in its space group.", "No moments survive from a start with parallel spins.", "The band gap is direct, at the zone-boundary point k = (0.5, 0, 0). Here k is in the reciprocal axes of the conventional cell."]}, "run_times": {"relaxation_and_ground_state": ["The learned potential PET-MAD, first guess at the structure, which DFT may not use (72 atoms): 37 s on 4 vCPUs (AMD EPYC).", "r²SCAN single point, 3 runs (72 atoms): from 32 s (12 k-points, spin-polarised) to 35 s (54 k-points) on 16 vCPUs (AMD EPYC), summing to 99 s.", "r²SCAN relaxation, 2 runs (72 atoms, 12 k-points): 35 s (10 steps) and 37 s (8 steps) on 16 vCPUs (AMD EPYC).", "r²SCAN single point with band energies, 3 runs (72 atoms, 12 k-points): from 19 s (bands at 10 k-points) to 68 s (bands at 64 k-points) on 16 vCPUs (AMD EPYC), summing to 2.1 min.", "Together these used 82 vCPU-minutes."]}}